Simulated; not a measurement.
{"formula": "LaFeSi2", "space_group": "Cmcm", "property": "a calculation that gave no result", "of": {"calculation": "a core-hole calculation", "settings": {"element": "La", "functional": "hse06"}}, "method": {"name": "a core-hole calculation in HSE06, for the crystal as relaxed in r²SCAN", "program": "dft"}, "notes": ["The remaining notes are on the crystal's structure and ground state.", "r²SCAN puts the magnetic metals Cr, Fe and Co too low in energy beside many of their compounds, so one that has been made can seem unstable, most of all where that element is among its competing phases.", "r²SCAN can give a metal moments that are too large, or that the real one lacks, and can choose the wrong order."], "caution": "The crystal's structure or ground state is in some doubt; see the notes after the results.", "structure": {"cell": {"a": 4.224, "b": 17.22, "c": 4.091}, "sites": [["La", "4c", 0, 0.1051, 0.25], ["Fe", "4c", 0, 0.7498, 0.25], ["Si", "4c", 0, 0.3158, 0.25], ["Si", "4c", 0, 0.4632, 0.25]], "relaxed_in": "r²SCAN", "starting_structure": "a calculated one from the Materials Project"}, "ground_state": {"method": "r²SCAN", "program": "dft", "energy_above_hull_meV_per_atom": 3, "magnetic_order": "antiferromagnetic"}, "notes_on_the_results": {"notes": ["The supercell needed more memory than a run is given here.", "The remaining notes are on the crystal's structure and ground state.", "In its magnetic order, a distortion strains the crystal by up to 0.8%, which is averaged out in the structure that is given."]}, "run_times": {"this_calculation": ["HSE06 single point (16 atoms, 108 k-points, spin-polarised): 3.2 min on 16 vCPUs (AMD EPYC).", "HSE06 ΔSCF core-level binding energy from a ground state and a core-hole run, out of memory (64 atoms, 3×3×3 k-mesh, spin-polarised): 20 s on 32 vCPUs (AMD EPYC).", "Together these used 62 vCPU-minutes."]}}